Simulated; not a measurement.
{"formula": "Zn2Si2SbAs3", "space_group": "C2", "property": "point defect", "of": {"defect": "Al on Si's site"}, "method": {"name": "HSE06 supercell at one k-point, with the atoms held where r²SCAN left them after a search in PBEsol, and corrected for its size", "program": "VASP 6.6.1, with our DFT code for the band gap and the permittivities, and pydefect 0.10.1 for the correction"}, "notes": ["Charges from +1 to −1 were calculated, in a supercell of 48 atoms whose images lie 10.6 Å apart. There, at one mean-value k-point, away from Γ, VASP relaxed eight defect structures with PBEsol, and then, with r²SCAN, the best at each charge that the defect held. A relaxation stops, often at its first step in the second functional, once it is predicted to gain under 4 meV more in the first or 8 meV in the second, and that gain is counted. One that runs out of steps may have up to 50 meV left. The size correction (after Kumagai and Oba) uses a static permittivity of 13.1 to 13.9 by axis.", "Only the nearest neighbours are listed, so longer bonds may be left out.", "A shallow level's depth isn't the hybrid's own, since the model takes its mass and permittivity from the study in r²SCAN."], "caution": "Some of these results are doubtful; see the notes after them.", "values": {"host_band_gap_eV": 1.38, "stable_charges": [0, -1], "transition_levels": [{"charges": "0/-1", "above_valence_band_eV": 0.02, "below_conduction_band_eV": 1.36, "kind": "shallow acceptor"}]}, "structure": {"cell": {"a": 12.498, "b": 5.71, "c": 5.738, "beta": 116.67}, "sites": [["Zn", "4c", 0.1306, 0, 0.8673], ["Si", "4c", 0.1291, 0.5255, 0.3906], ["Sb", "2a", 0, 0.2702, 0], ["As", "2b", 0, 0.755, 0.5], ["As", "4c", 0.2499, 0.2658, 0.7359]], "relaxed_in": "r²SCAN", "starting_structure": "a calculated one, made by putting other elements into a structure from the Materials Project or the Crystallography Open Database and relaxing it with the learned potential PET-OMat"}, "ground_state": {"method": "r²SCAN", "program": "our DFT code", "energy_above_hull_meV_per_atom": 32, "magnetic_order": "none"}, "notes_on_the_results": {"notes": ["VASP then ran HSE06 on two of the defect's structures and on the perfect cell, with the atoms held. Those are the states that were stable in r²SCAN or might become so, and the hybrid hasn't tested any other charge. The valence-band top is the perfect cell's highest level, moved by r²SCAN's step from its k-point to the true top, and the gap of 1.4 eV is HSE06's by our DFT code. These values leave out spin–orbit coupling, which narrows the ground state's gap by 0.09 eV.", "As the Fermi level rises through the gap, the defect's charge goes from 0 to −1. (0/−1) is shallow: no deeper state of its hole was found, and a hydrogen-like model with a calculated band mass of 0.3 free-electron masses binds it by roughly 0.022 eV. No positive state was found to be stable in the gap.", "Counting from the valence-band top, the study from r²SCAN's energies, in the same gap, has (0/−1) shallow, about 0.022 eV from the valence-band top by a hydrogen-like model.", "At a charge of −1, it has 3 As at 2.44 Å and 1 Sb at 2.60 Å, where Si had 3 As at 2.38 Å and 1 Sb at 2.55 Å.", "In HSE06 some of the charge is in a band at a charge of 0, so that state is left out.", "These further numbers aren't settled. A state at a charge of 0 isn't counted, since some of the charge is in a band. If it is counted, then by HSE06's own states, at 0 and −1, (0/−1) lies 0.08 eV above the valence-band top. The energy of so spread a hole depends on the cell. At its one k-point, the perfect crystal's highest filled level lies 0.24 eV below the valence-band top, and the hole gains up to 0.12 eV by exchange with itself.", "The remaining notes are on the crystal's structure and ground state.", "Without spin–orbit coupling, a narrow gap in r²SCAN of a compound of Sb, Te, Hg or Tl can be too wide as well as too narrow."], "on_the_method": {"known_error": "Only two deep acceptors' levels were checked, which were 0.06 and 0.13 eV deeper than measured."}}, "run_times": {"this_property": ["Our DFT code, r²SCAN single point (8 atoms, 48 k-points): 6 s on 4 vCPUs (AMD EPYC 9R45).", "Our DFT code, HSE06 single point with band energies (8 atoms, 75 k-points, bands at 2 k-points): 1.7 min on 16 vCPUs (AMD EPYC).", "Our DFT code, r²SCAN single point with band energies (8 atoms, 5×5×5 k-mesh, bands at 4 k-points): 13 s on 4 vCPUs (Intel Xeon 6975P-C).", "Our DFT code, r²SCAN DFPT Γ-point phonons, permittivity and Born charges with their ground state (8 atoms, 128 k-points, 432-point k-mesh for the density and further k-points of its own for the field's response): 4.8 min on 16 vCPUs (AMD EPYC).", "pydefect, finite-size charge corrections, 8 runs: 2 to 3 s each on 4 vCPUs (AMD EPYC), summing to 17 s.", "Its runs, timed or not, include those on the perfect crystal, and the semilocal search for the defect's structures."]}}